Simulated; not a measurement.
{"material": "amorphous Ca₀.₆La₀.₄O₁.₂ on 4H-SiC", "family": "amorphous insulators on GaN and silicon carbide", "design": {"channel": "4H-SiC", "host": "Ca", "guest": "La", "share": 0.4, "nitrogen": 0}, "what": "one periodic stack of amorphous Ca₀.₆La₀.₄O₁.₂ and 4H-SiC(0001), with two interfaces", "formula": "Ca27La18C120H24O66Si120", "method": "Quenched from the melt with the learned potential PET-MAD, and partly relaxed in r²SCAN with the channel's inner planes held. The barriers use this stack's line-up, HSE06 edges for the channel, and dielectric-dependent PBE0 edges for the vibrating glass. The channel is two mirrored halves, whose backs are capped with hydrogen and face each other across a gap.", "check_against_measurements": {"summary": "Barriers for holes were compared with 18 photoemission values from three groups, mostly of simple oxides on GaN. A change of insulator within one group's values was 0.63 eV off, against 1.03 eV for predicting no change, but among the metal oxides alone it was hardly better than predicting no change. Barriers for electrons failed the same check (1.6 eV off, no better than no change), and oxynitrides, the interface's own dipole and the other properties are unchecked.", "properties": {"barrier for holes": {"bar": "missed, with an error in a change of 0.63 eV, where 0.5 was allowed and predicting no change gives 1.03", "least_change_taken_as_resolved": "0.65 eV"}}, "failed": {"barrier for electrons": "an error in a change of 1.63 eV, against a bar of 0.50 and 1.60 for predicting no change"}}, "known_limit": "Against 12 measured cases on GaN and SiC, ten of this method's conduction edges were within about 0.8 eV, as often high as low. MgO's was about 3 eV too low, and that of an oxide of Al and Ti 1.5 eV too high. So a change in the barrier for electrons between insulators was no better than predicting none.", "caveats": ["By our own rule, a cell is partly crystallised if its cations' strongest Bragg peak is over half a perfect crystal's. Glassy ones have 0.15 to 0.4 of it, and some lie between.", "The hybrid's gaps of these glasses can miss those of real films by about 2 eV either way. Silica's is 9.9 eV against a measured 8.9 (Afanas'ev and Stesmans, 2000), and MgO's barriers on GaN are 2.3 eV for holes and 0.1 for electrons, against a measured 1.2 and 2.8 (Supardan and colleagues, 2019)."], "quench_ps": 13.8, "partly_crystallised": false, "strongest_bragg_peak_of_the_cations": 0.304, "barriers_ev": {"electrons": 0.535, "holes": 1.012}, "r2scan_gap_at_one_k_point_ev": 1.596, "largest_force_left_ev_angstrom": 0.042, "structure_from_learned_potential": {"lattice_angstrom": [[9.228, 5.328, 0.0], [-9.228, 5.328, 0.0], [0.0, 0.0, 51.049]], "sites_fractional": [["Si", 0.0025, 0.4989, 0.5371], ["Si", 0.1673, 0.8336, 0.5368], ["Si", 0.0022, 0.0017, 0.5377], ["Si", 0.1636, 0.3316, 0.5365], ["Si", 0.3339, 0.6644, 0.5389], ["Si", 0.3312, 0.1689, 0.5373], ["Si", 0.4992, 0.4978, 0.5375], ["Si", 0.6748, 0.8343, 0.5384], ["Si", 0.5002, 0.0035, 0.5389], ["Si", 0.6707, 0.3391, 0.538], ["Si", 0.8377, 0.6688, 0.5316], ["Si", 0.8328, 0.1668, 0.5384], ["C", 0.1693, 0.6667, 0.525], ["C", 0.3341, 0.0017, 0.5251], ["C", 0.166, 0.1666, 0.5241], ["C", 0.3342, 0.5001, 0.525], ["C", 0.5034, 0.8344, 0.5269], ["C", 0.5018, 0.334, 0.525], ["C", 0.6665, 0.6658, 0.5244], ["C", 0.8351, 0.0012, 0.5252], ["C", 0.6672, 0.1694, 0.5258], ["C", 0.8364, 0.5002, 0.524], ["C", 0.003, 0.8367, 0.5237], ["C", 0.9976, 0.3317, 0.5243], ["Si", 0.1677, 0.6665, 0.4879], ["Si", 0.3339, 0.0005, 0.488], ["Si", 0.1663, 0.1665, 0.4876], ["Si", 0.3334, 0.5002, 0.4879], ["Si", 0.5006, 0.8337, 0.4887], ["Si", 0.5, 0.3331, 0.4879], ["Si", 0.6661, 0.6666, 0.4872], ["Si", 0.8335, 0.0007, 0.4881], ["Si", 0.6664, 0.167, 0.4883], ["Si", 0.8337, 0.4994, 0.487], ["Si", 0.0008, 0.8344, 0.4869], ["Si", 0.9993, 0.3327, 0.4877], ["C", 0.1667, 0.5, 0.4753], ["C", 0.3333, 0.8333, 0.4753], ["C", 0.1667, 1.0, 0.4753], ["C", 0.3333, 0.3333, 0.4753], ["C", 0.5, 0.6667, 0.4753], ["C", 0.5, 0.1667, 0.4753], ["C", 0.6667, 0.5, 0.4753], ["C", 0.8333, 0.8333, 0.4753], ["C", 0.6667, 1.0, 0.4753], ["C", 0.8333, 0.3333, 0.4753], ["C", 0.0, 0.6667, 0.4753], ["C", 0.0, 0.1667, 0.4753], ["Si", 0.1667, 0.5, 0.4382], ["Si", 0.3333, 0.8333, 0.4382], ["Si", 0.1667, 1.0, 0.4382], ["Si", 0.3333, 0.3333, 0.4382], ["Si", 0.5, 0.6667, 0.4382], ["Si", 0.5, 0.1667, 0.4382], ["Si", 0.6667, 0.5, 0.4382], ["Si", 0.8333, 0.8333, 0.4382], ["Si", 0.6667, 1.0, 0.4382], ["Si", 0.8333, 0.3333, 0.4382], ["Si", 0.0, 0.6667, 0.4382], ["Si", 0.0, 0.1667, 0.4382], ["C", 0.1667, 0.6667, 0.4258], ["C", 0.3333, 0.0, 0.4258], ["C", 0.1667, 0.1667, 0.4258], ["C", 0.3333, 0.5, 0.4258], ["C", 0.5, 0.8333, 0.4258], ["C", 0.5, 0.3333, 0.4258], ["C", 0.6667, 0.6667, 0.4258], ["C", 0.8333, 0.0, 0.4258], ["C", 0.6667, 0.1667, 0.4258], ["C", 0.8333, 0.5, 0.4258], ["C", 0.0, 0.8333, 0.4258], ["C", 0.0, 0.3333, 0.4258], ["Si", 0.1667, 0.6667, 0.3888], ["Si", 0.3333, 0.0, 0.3888], ["Si", 0.1667, 0.1667, 0.3888], ["Si", 0.3333, 0.5, 0.3888], ["Si", 0.5, 0.8333, 0.3888], ["Si", 0.5, 0.3333, 0.3888], ["Si", 0.6667, 0.6667, 0.3888], ["Si", 0.8333, 0.0, 0.3888], ["Si", 0.6667, 0.1667, 0.3888], ["Si", 0.8333, 0.5, 0.3888], ["Si", 0.0, 0.8333, 0.3888], ["Si", 0.0, 0.3333, 0.3888], ["C", 1.0, 0.5, 0.3766], ["C", 0.1667, 0.8333, 0.3766], ["C", 0.0, 0.0, 0.3766], ["C", 0.1667, 0.3333, 0.3766], ["C", 0.3333, 0.6667, 0.3766], ["C", 0.3333, 0.1667, 0.3766], ["C", 0.5, 0.5, 0.3766], ["C", 0.6667, 0.8333, 0.3766], ["C", 0.5, 1.0, 0.3766], ["C", 0.6667, 0.3333, 0.3766], ["C", 0.8333, 0.6667, 0.3766], ["C", 0.8333, 0.1667, 0.3766], ["Si", 1.0, 0.5, 0.3395], ["Si", 0.1667, 0.8333, 0.3395], ["Si", 0.0, 0.0, 0.3395], ["Si", 0.1667, 0.3333, 0.3395], ["Si", 0.3333, 0.6667, 0.3395], ["Si", 0.3333, 0.1667, 0.3395], ["Si", 0.5, 0.5, 0.3395], ["Si", 0.6667, 0.8333, 0.3395], ["Si", 0.5, 1.0, 0.3395], ["Si", 0.6667, 0.3333, 0.3395], ["Si", 0.8333, 0.6667, 0.3395], ["Si", 0.8333, 0.1667, 0.3395], ["C", 0.1667, 0.6667, 0.3272], ["C", 0.3333, 0.0, 0.3272], ["C", 0.1667, 0.1667, 0.3272], ["C", 0.3333, 0.5, 0.3272], ["C", 0.5, 0.8333, 0.3272], ["C", 0.5, 0.3333, 0.3272], ["C", 0.6667, 0.6667, 0.3272], ["C", 0.8333, 0.0, 0.3272], ["C", 0.6667, 0.1667, 0.3272], ["C", 0.8333, 0.5, 0.3272], ["C", 0.0, 0.8333, 0.3272], ["C", 0.0, 0.3333, 0.3272], ["H", 0.1667, 0.6667, 0.3062], ["H", 0.3333, 0.0, 0.3062], ["H", 0.1667, 0.1667, 0.3062], ["H", 0.3333, 0.5, 0.3062], ["H", 0.5, 0.8333, 0.3062], ["H", 0.5, 0.3333, 0.3062], ["H", 0.6667, 0.6667, 0.3062], ["H", 0.8333, 0.0, 0.3062], ["H", 0.6667, 0.1667, 0.3062], ["H", 0.8333, 0.5, 0.3062], ["H", 0.0, 0.8333, 0.3062], ["H", 0.0, 0.3333, 0.3062], ["Si", 0.0043, 0.5043, 0.9992], ["Si", 0.1677, 0.8334, 0.9985], ["Si", 0.9967, 0.0051, 0.9974], ["Si", 0.1719, 0.3386, 0.9974], ["Si", 0.3334, 0.6722, 0.0011], ["Si", 0.3293, 0.1649, 0.9981], ["Si", 0.4984, 0.4967, 0.004], ["Si", 0.6606, 0.826, 0.9987], ["Si", 0.5015, 0.0024, 0.9984], ["Si", 0.6647, 0.3339, 0.9992], ["Si", 0.8359, 0.6675, 0.007], ["Si", 0.8327, 0.169, 0.9982], ["C", 0.1658, 0.669, 0.013], ["C", 0.3328, 0.0003, 0.0115], ["C", 0.1652, 0.1684, 0.0112], ["C", 0.3347, 0.5033, 0.0126], ["C", 0.5018, 0.8361, 0.0125], ["C", 0.4973, 0.3299, 0.0124], ["C", 0.667, 0.6647, 0.013], ["C", 0.8285, 0.998, 0.0109], ["C", 0.6674, 0.1695, 0.0119], ["C", 0.8339, 0.4996, 0.0124], ["C", 0.0008, 0.8377, 0.0113], ["C", 0.0023, 0.3352, 0.0111], ["Si", 0.1669, 0.6674, 0.0494], ["Si", 0.3334, 0.9999, 0.0485], ["Si", 0.1659, 0.1671, 0.0483], ["Si", 0.3328, 0.4998, 0.0496], ["Si", 0.5007, 0.835, 0.0491], ["Si", 0.4988, 0.3316, 0.0495], ["Si", 0.6663, 0.6668, 0.0505], ["Si", 0.8324, 0.0004, 0.0483], ["Si", 0.6667, 0.1666, 0.0488], ["Si", 0.8336, 0.4989, 0.0499], ["Si", 0.0012, 0.8353, 0.0495], ["Si", 0.0007, 0.3332, 0.0484], ["C", 0.1667, 0.5, 0.0615], ["C", 0.3333, 0.8333, 0.0615], ["C", 0.1667, 1.0, 0.0615], ["C", 0.3333, 0.3333, 0.0615], ["C", 0.5, 0.6667, 0.0615], ["C", 0.5, 0.1667, 0.0615], ["C", 0.6667, 0.5, 0.0615], ["C", 0.8333, 0.8333, 0.0615], ["C", 0.6667, 1.0, 0.0615], ["C", 0.8333, 0.3333, 0.0615], ["C", 0.0, 0.6667, 0.0615], ["C", 0.0, 0.1667, 0.0615], ["Si", 0.1667, 0.5, 0.0986], ["Si", 0.3333, 0.8333, 0.0986], ["Si", 0.1667, 1.0, 0.0986], ["Si", 0.3333, 0.3333, 0.0986], ["Si", 0.5, 0.6667, 0.0986], ["Si", 0.5, 0.1667, 0.0986], ["Si", 0.6667, 0.5, 0.0986], ["Si", 0.8333, 0.8333, 0.0986], ["Si", 0.6667, 1.0, 0.0986], ["Si", 0.8333, 0.3333, 0.0986], ["Si", 0.0, 0.6667, 0.0986], ["Si", 0.0, 0.1667, 0.0986], ["C", 0.1667, 0.6667, 0.111], ["C", 0.3333, 0.0, 0.111], ["C", 0.1667, 0.1667, 0.111], ["C", 0.3333, 0.5, 0.111], ["C", 0.5, 0.8333, 0.111], ["C", 0.5, 0.3333, 0.111], ["C", 0.6667, 0.6667, 0.111], ["C", 0.8333, 0.0, 0.111], ["C", 0.6667, 0.1667, 0.111], ["C", 0.8333, 0.5, 0.111], ["C", 0.0, 0.8333, 0.111], ["C", 0.0, 0.3333, 0.111], ["Si", 0.1667, 0.6667, 0.148], ["Si", 0.3333, 0.0, 0.148], ["Si", 0.1667, 0.1667, 0.148], ["Si", 0.3333, 0.5, 0.148], ["Si", 0.5, 0.8333, 0.148], ["Si", 0.5, 0.3333, 0.148], ["Si", 0.6667, 0.6667, 0.148], ["Si", 0.8333, 0.0, 0.148], ["Si", 0.6667, 0.1667, 0.148], ["Si", 0.8333, 0.5, 0.148], ["Si", 0.0, 0.8333, 0.148], ["Si", 0.0, 0.3333, 0.148], ["C", 1.0, 0.5, 0.1602], ["C", 0.1667, 0.8333, 0.1602], ["C", 0.0, 0.0, 0.1602], ["C", 0.1667, 0.3333, 0.1602], ["C", 0.3333, 0.6667, 0.1602], ["C", 0.3333, 0.1667, 0.1602], ["C", 0.5, 0.5, 0.1602], ["C", 0.6667, 0.8333, 0.1602], ["C", 0.5, 1.0, 0.1602], ["C", 0.6667, 0.3333, 0.1602], ["C", 0.8333, 0.6667, 0.1602], ["C", 0.8333, 0.1667, 0.1602], ["Si", 1.0, 0.5, 0.1973], ["Si", 0.1667, 0.8333, 0.1973], ["Si", 0.0, 0.0, 0.1973], ["Si", 0.1667, 0.3333, 0.1973], ["Si", 0.3333, 0.6667, 0.1973], ["Si", 0.3333, 0.1667, 0.1973], ["Si", 0.5, 0.5, 0.1973], ["Si", 0.6667, 0.8333, 0.1973], ["Si", 0.5, 1.0, 0.1973], ["Si", 0.6667, 0.3333, 0.1973], ["Si", 0.8333, 0.6667, 0.1973], ["Si", 0.8333, 0.1667, 0.1973], ["C", 0.1667, 0.6667, 0.2096], ["C", 0.3333, 0.0, 0.2096], ["C", 0.1667, 0.1667, 0.2096], ["C", 0.3333, 0.5, 0.2096], ["C", 0.5, 0.8333, 0.2096], ["C", 0.5, 0.3333, 0.2096], ["C", 0.6667, 0.6667, 0.2096], ["C", 0.8333, 0.0, 0.2096], ["C", 0.6667, 0.1667, 0.2096], ["C", 0.8333, 0.5, 0.2096], ["C", 0.0, 0.8333, 0.2096], ["C", 0.0, 0.3333, 0.2096], ["H", 0.1667, 0.6667, 0.2306], ["H", 0.3333, 0.0, 0.2306], ["H", 0.1667, 0.1667, 0.2306], ["H", 0.3333, 0.5, 0.2306], ["H", 0.5, 0.8333, 0.2306], ["H", 0.5, 0.3333, 0.2306], ["H", 0.6667, 0.6667, 0.2306], ["H", 0.8333, 0.0, 0.2306], ["H", 0.6667, 0.1667, 0.2306], ["H", 0.8333, 0.5, 0.2306], ["H", 0.0, 0.8333, 0.2306], ["H", 0.0, 0.3333, 0.2306], ["O", 0.3312, 0.66, 0.5712], ["La", 0.2216, 0.4892, 0.8835], ["O", 0.8282, 0.1638, 0.5705], ["Ca", 0.5044, 0.1986, 0.5937], ["O", 0.3767, 0.8787, 0.8004], ["Ca", 0.1555, 0.6757, 0.5941], ["O", 0.3911, 0.2786, 0.8143], ["O", 0.2569, 0.8555, 0.6264], ["O", 0.8327, 0.1721, 0.9663], ["O", 0.3583, 0.6716, 0.9141], ["O", 0.7253, 0.1629, 0.7382], ["O", 0.9649, 0.9159, 0.6294], ["La", 0.2786, 0.0181, 0.8158], ["O", 0.0995, 0.978, 0.8507], ["O", 0.1556, 0.8318, 0.5682], ["O", 0.6738, 0.3074, 0.9092], ["La", 0.4696, 0.5167, 0.8343], ["Ca", 0.5232, 0.8382, 0.5917], ["O", 0.6416, 0.1829, 0.8021], ["O", 0.5083, 0.4997, 0.5696], ["O", 0.3301, 0.674, 0.9699], ["La", 0.4897, 0.0119, 0.6458], ["O", 0.3663, 0.5422, 0.7936], ["O", 0.1758, 0.1215, 0.6924], ["O", 0.6916, 0.6145, 0.8106], ["La", 0.2942, 0.3069, 0.7752], ["O", 0.4354, 0.4087, 0.8777], ["O", 0.6444, 0.9269, 0.6301], ["Ca", 0.3664, 0.8449, 0.8826], ["O", 0.325, 0.9994, 0.9103], ["O", 0.0452, 0.7556, 0.8074], ["O", 0.5081, 0.468, 0.7464], ["O", 0.6862, 0.3643, 0.5701], ["La", 0.6086, 0.3054, 0.7343], ["Ca", 0.6546, 0.4377, 0.6541], ["La", 0.7968, 0.6623, 0.7131], ["O", 0.3317, 0.1663, 0.9666], ["O", 0.1956, 0.3596, 0.966], ["La", 0.7455, 0.6136, 0.5908], ["O", 0.3534, 0.1599, 0.7413], ["Ca", 0.8779, 0.0281, 0.5993], ["La", 0.902, 0.9715, 0.8804], ["O", 0.8394, 0.1073, 0.8494], ["O", 0.6395, 0.7853, 0.9678], ["O", 0.8564, 0.8062, 0.7599], ["La", 0.7676, 0.4206, 0.8103], ["La", 0.3069, 0.1453, 0.8782], ["O", 0.8494, 0.5007, 0.7438], ["Ca", 0.6798, 0.4862, 0.8852], ["La", 0.5942, 0.9786, 0.831], ["Ca", 0.8193, 0.263, 0.8824], ["O", 0.828, 0.6543, 0.6704], ["O", 0.6643, 0.344, 0.968], ["La", 0.2237, 0.6343, 0.8173], ["La", 0.0036, 0.026, 0.729], ["O", 0.522, 0.8232, 0.7429], ["O", 0.7985, 0.8869, 0.6996], ["Ca", 0.9476, 0.3432, 0.7524], ["O", 0.992, 0.4229, 0.7951], ["O", 0.6941, 0.9119, 0.7964], ["O", 0.1568, 0.8281, 0.9671], ["O", 0.1567, 0.3288, 0.5679], ["Ca", 0.6369, 0.9655, 0.711], ["O", 0.9949, 0.0104, 0.966], ["O", 0.6931, 0.8251, 0.5704], ["O", 0.8023, 0.0695, 0.9092], ["O", 0.3147, 0.1981, 0.6234], ["O", 0.0474, 0.26, 0.6219], ["Ca", 0.1681, 0.991, 0.5974], ["O", 0.1241, 0.2792, 0.7387], ["Ca", 0.7452, 0.8042, 0.6528], ["La", 0.3043, 0.3768, 0.6004], ["O", 0.5775, 0.3989, 0.6961], ["Ca", 0.4996, 0.1713, 0.9394], ["Ca", 0.0103, 0.7136, 0.7624], ["O", 0.8099, 0.4469, 0.8532], ["Ca", 0.1569, 0.9931, 0.9401], ["O", 0.0562, 0.8307, 0.7223], ["Ca", 0.3375, 0.3336, 0.7125], ["Ca", 0.9893, 0.7087, 0.8554], ["Ca", 0.019, 0.2031, 0.9365], ["Ca", 0.1805, 0.67, 0.9411], ["O", 0.1689, 0.6647, 0.864], ["O", 0.0018, 0.5171, 0.968], ["O", 0.4548, 0.7351, 0.8472], ["Ca", 0.6632, 0.9653, 0.9433], ["O", 0.0041, 0.9921, 0.5692], ["La", 0.5771, 0.688, 0.7683], ["O", 0.4733, 0.0037, 0.6882], ["O", 0.9963, 0.495, 0.5686], ["O", 0.195, 0.42, 0.8403], ["La", 0.8774, 0.336, 0.6044], ["Ca", 0.2802, 0.9937, 0.7092], ["Ca", 0.4199, 0.5699, 0.948], ["O", 0.8288, 0.7294, 0.8813], ["O", 0.9209, 0.5755, 0.6159], ["Ca", 0.025, 0.7509, 0.6459], ["O", 0.0214, 0.3948, 0.9108], ["O", 0.0759, 0.1007, 0.7923], ["Ca", 0.8393, 0.3609, 0.941], ["O", 0.5109, 0.0081, 0.9669], ["O", 0.6124, 0.5815, 0.6254], ["O", 0.4135, 0.0277, 0.8527], ["O", 0.6535, 0.2509, 0.629], ["Ca", 0.1163, 0.133, 0.6504], ["La", 0.8872, 0.8702, 0.805], ["Ca", 0.0082, 0.2448, 0.8188], ["O", 0.1151, 0.1149, 0.9061], ["O", 0.3253, 0.1775, 0.5691], ["O", 0.4982, 0.01, 0.571], ["Ca", 0.576, 0.0049, 0.7711]]}, "structure_after_r2scan": {"lattice_angstrom": [[9.228, 5.328, 0.0], [-9.228, 5.328, 0.0], [0.0, 0.0, 51.049]], "sites_fractional": [["Si", 0.002, 0.4974, 0.537], ["Si", 0.1662, 0.831, 0.5367], ["Si", 0.0007, 0.001, 0.5376], ["Si", 0.1627, 0.3305, 0.5366], ["Si", 0.3321, 0.6624, 0.5386], ["Si", 0.3293, 0.1666, 0.5372], ["Si", 0.4963, 0.4948, 0.5372], ["Si", 0.6739, 0.8339, 0.5382], ["Si", 0.4987, 0.0013, 0.5386], ["Si", 0.6674, 0.3362, 0.5379], ["Si", 0.8363, 0.6673, 0.5279], ["Si", 0.8317, 0.1656, 0.5383], ["C", 0.1679, 0.6652, 0.5248], ["C", 0.3324, 0.9996, 0.5251], ["C", 0.1648, 0.1653, 0.5242], ["C", 0.3328, 0.4987, 0.5248], ["C", 0.5024, 0.8326, 0.5267], ["C", 0.4997, 0.3318, 0.5248], ["C", 0.6658, 0.6643, 0.5246], ["C", 0.8341, 0.0003, 0.5251], ["C", 0.666, 0.168, 0.5257], ["C", 0.8348, 0.4991, 0.5242], ["C", 0.0018, 0.8352, 0.5237], ["C", 0.9969, 0.3307, 0.5243], ["Si", 0.1678, 0.6662, 0.4879], ["Si", 0.3337, 0.0, 0.4881], ["Si", 0.166, 0.1665, 0.4877], ["Si", 0.3328, 0.4994, 0.488], ["Si", 0.5005, 0.8337, 0.4887], ["Si", 0.4991, 0.3321, 0.4879], ["Si", 0.6655, 0.6663, 0.4868], ["Si", 0.8335, 0.001, 0.4881], ["Si", 0.6659, 0.1666, 0.4884], ["Si", 0.8335, 0.4987, 0.4866], ["Si", 0.0013, 0.8348, 0.4865], ["Si", 0.9995, 0.3325, 0.4878], ["C", 0.1667, 0.5, 0.4753], ["C", 0.3333, 0.8333, 0.4753], ["C", 0.1667, 1.0, 0.4753], ["C", 0.3333, 0.3333, 0.4753], ["C", 0.5, 0.6667, 0.4753], ["C", 0.5, 0.1667, 0.4753], ["C", 0.6667, 0.5, 0.4753], ["C", 0.8333, 0.8333, 0.4753], ["C", 0.6667, 1.0, 0.4753], ["C", 0.8333, 0.3333, 0.4753], ["C", 0.0, 0.6667, 0.4753], ["C", 0.0, 0.1667, 0.4753], ["Si", 0.1667, 0.5, 0.4382], ["Si", 0.3333, 0.8333, 0.4382], ["Si", 0.1667, 1.0, 0.4382], ["Si", 0.3333, 0.3333, 0.4382], ["Si", 0.5, 0.6667, 0.4382], ["Si", 0.5, 0.1667, 0.4382], ["Si", 0.6667, 0.5, 0.4382], ["Si", 0.8333, 0.8333, 0.4382], ["Si", 0.6667, 1.0, 0.4382], ["Si", 0.8333, 0.3333, 0.4382], ["Si", 0.0, 0.6667, 0.4382], ["Si", 0.0, 0.1667, 0.4382], ["C", 0.1667, 0.6667, 0.4258], ["C", 0.3333, 0.0, 0.4258], ["C", 0.1667, 0.1667, 0.4258], ["C", 0.3333, 0.5, 0.4258], ["C", 0.5, 0.8333, 0.4258], ["C", 0.5, 0.3333, 0.4258], ["C", 0.6667, 0.6667, 0.4258], ["C", 0.8333, 0.0, 0.4258], ["C", 0.6667, 0.1667, 0.4258], ["C", 0.8333, 0.5, 0.4258], ["C", 0.0, 0.8333, 0.4258], ["C", 0.0, 0.3333, 0.4258], ["Si", 0.1667, 0.6667, 0.3888], ["Si", 0.3333, 0.0, 0.3888], ["Si", 0.1667, 0.1667, 0.3888], ["Si", 0.3333, 0.5, 0.3888], ["Si", 0.5, 0.8333, 0.3888], ["Si", 0.5, 0.3333, 0.3888], ["Si", 0.6667, 0.6667, 0.3888], ["Si", 0.8333, 0.0, 0.3888], ["Si", 0.6667, 0.1667, 0.3888], ["Si", 0.8333, 0.5, 0.3888], ["Si", 0.0, 0.8333, 0.3888], ["Si", 0.0, 0.3333, 0.3888], ["C", 1.0, 0.5, 0.3766], ["C", 0.1667, 0.8333, 0.3766], ["C", 0.0, 0.0, 0.3766], ["C", 0.1667, 0.3333, 0.3766], ["C", 0.3333, 0.6667, 0.3766], ["C", 0.3333, 0.1667, 0.3766], ["C", 0.5, 0.5, 0.3766], ["C", 0.6667, 0.8333, 0.3766], ["C", 0.5, 1.0, 0.3766], ["C", 0.6667, 0.3333, 0.3766], ["C", 0.8333, 0.6667, 0.3766], ["C", 0.8333, 0.1667, 0.3766], ["Si", 1.0, 0.5, 0.3395], ["Si", 0.1667, 0.8333, 0.3395], ["Si", 0.0, 0.0, 0.3395], ["Si", 0.1667, 0.3333, 0.3395], ["Si", 0.3333, 0.6667, 0.3395], ["Si", 0.3333, 0.1667, 0.3395], ["Si", 0.5, 0.5, 0.3395], ["Si", 0.6667, 0.8333, 0.3395], ["Si", 0.5, 1.0, 0.3395], ["Si", 0.6667, 0.3333, 0.3395], ["Si", 0.8333, 0.6667, 0.3395], ["Si", 0.8333, 0.1667, 0.3395], ["C", 0.1667, 0.6667, 0.3272], ["C", 0.3333, 0.0, 0.3272], ["C", 0.1667, 0.1667, 0.3272], ["C", 0.3333, 0.5, 0.3272], ["C", 0.5, 0.8333, 0.3272], ["C", 0.5, 0.3333, 0.3272], ["C", 0.6667, 0.6667, 0.3272], ["C", 0.8333, 0.0, 0.3272], ["C", 0.6667, 0.1667, 0.3272], ["C", 0.8333, 0.5, 0.3272], ["C", 0.0, 0.8333, 0.3272], ["C", 0.0, 0.3333, 0.3272], ["H", 0.1667, 0.6667, 0.3062], ["H", 0.3333, 0.0, 0.3062], ["H", 0.1667, 0.1667, 0.3062], ["H", 0.3333, 0.5, 0.3062], ["H", 0.5, 0.8333, 0.3062], ["H", 0.5, 0.3333, 0.3062], ["H", 0.6667, 0.6667, 0.3062], ["H", 0.8333, 0.0, 0.3062], ["H", 0.6667, 0.1667, 0.3062], ["H", 0.8333, 0.5, 0.3062], ["H", 0.0, 0.8333, 0.3062], ["H", 0.0, 0.3333, 0.3062], ["Si", 0.005, 0.5037, 0.998], ["Si", 0.1662, 0.8322, 0.9996], ["Si", 0.9945, 0.0016, 0.998], ["Si", 0.1674, 0.3324, 0.9971], ["Si", 0.3336, 0.6721, 0.0004], ["Si", 0.3273, 0.162, 0.9982], ["Si", 0.4981, 0.496, 0.0078], ["Si", 0.66, 0.8239, 0.9991], ["Si", 0.4999, 0.9993, 0.999], ["Si", 0.6649, 0.3321, 0.9986], ["Si", 0.8359, 0.6656, 0.0069], ["Si", 0.8304, 0.166, 0.9978], ["C", 0.1659, 0.6669, 0.0128], ["C", 0.3325, 0.9995, 0.0118], ["C", 0.164, 0.1659, 0.0113], ["C", 0.3329, 0.5008, 0.0119], ["C", 0.5008, 0.8336, 0.0126], ["C", 0.4969, 0.3289, 0.012], ["C", 0.6671, 0.6633, 0.0136], ["C", 0.8273, 0.9963, 0.011], ["C", 0.6663, 0.1678, 0.0117], ["C", 0.8337, 0.4978, 0.0118], ["C", 0.9992, 0.8358, 0.012], ["C", 0.0006, 0.3334, 0.0104], ["Si", 0.1669, 0.667, 0.0491], ["Si", 0.3332, 0.9996, 0.0486], ["Si", 0.1653, 0.1662, 0.0483], ["Si", 0.332, 0.4995, 0.0497], ["Si", 0.5004, 0.8348, 0.049], ["Si", 0.4988, 0.3309, 0.0497], ["Si", 0.6671, 0.6672, 0.051], ["Si", 0.8319, 0.0003, 0.0483], ["Si", 0.6668, 0.1665, 0.0485], ["Si", 0.834, 0.4987, 0.0495], ["Si", 0.0007, 0.8346, 0.0496], ["Si", 0.0002, 0.3327, 0.048], ["C", 0.1667, 0.5, 0.0615], ["C", 0.3333, 0.8333, 0.0615], ["C", 0.1667, 1.0, 0.0615], ["C", 0.3333, 0.3333, 0.0615], ["C", 0.5, 0.6667, 0.0615], ["C", 0.5, 0.1667, 0.0615], ["C", 0.6667, 0.5, 0.0615], ["C", 0.8333, 0.8333, 0.0615], ["C", 0.6667, 1.0, 0.0615], ["C", 0.8333, 0.3333, 0.0615], ["C", 0.0, 0.6667, 0.0615], ["C", 0.0, 0.1667, 0.0615], ["Si", 0.1667, 0.5, 0.0986], ["Si", 0.3333, 0.8333, 0.0986], ["Si", 0.1667, 1.0, 0.0986], ["Si", 0.3333, 0.3333, 0.0986], ["Si", 0.5, 0.6667, 0.0986], ["Si", 0.5, 0.1667, 0.0986], ["Si", 0.6667, 0.5, 0.0986], ["Si", 0.8333, 0.8333, 0.0986], ["Si", 0.6667, 1.0, 0.0986], ["Si", 0.8333, 0.3333, 0.0986], ["Si", 0.0, 0.6667, 0.0986], ["Si", 0.0, 0.1667, 0.0986], ["C", 0.1667, 0.6667, 0.111], ["C", 0.3333, 0.0, 0.111], ["C", 0.1667, 0.1667, 0.111], ["C", 0.3333, 0.5, 0.111], ["C", 0.5, 0.8333, 0.111], ["C", 0.5, 0.3333, 0.111], ["C", 0.6667, 0.6667, 0.111], ["C", 0.8333, 0.0, 0.111], ["C", 0.6667, 0.1667, 0.111], ["C", 0.8333, 0.5, 0.111], ["C", 0.0, 0.8333, 0.111], ["C", 0.0, 0.3333, 0.111], ["Si", 0.1667, 0.6667, 0.148], ["Si", 0.3333, 0.0, 0.148], ["Si", 0.1667, 0.1667, 0.148], ["Si", 0.3333, 0.5, 0.148], ["Si", 0.5, 0.8333, 0.148], ["Si", 0.5, 0.3333, 0.148], ["Si", 0.6667, 0.6667, 0.148], ["Si", 0.8333, 0.0, 0.148], ["Si", 0.6667, 0.1667, 0.148], ["Si", 0.8333, 0.5, 0.148], ["Si", 0.0, 0.8333, 0.148], ["Si", 0.0, 0.3333, 0.148], ["C", 1.0, 0.5, 0.1602], ["C", 0.1667, 0.8333, 0.1602], ["C", 0.0, 0.0, 0.1602], ["C", 0.1667, 0.3333, 0.1602], ["C", 0.3333, 0.6667, 0.1602], ["C", 0.3333, 0.1667, 0.1602], ["C", 0.5, 0.5, 0.1602], ["C", 0.6667, 0.8333, 0.1602], ["C", 0.5, 1.0, 0.1602], ["C", 0.6667, 0.3333, 0.1602], ["C", 0.8333, 0.6667, 0.1602], ["C", 0.8333, 0.1667, 0.1602], ["Si", 1.0, 0.5, 0.1973], ["Si", 0.1667, 0.8333, 0.1973], ["Si", 0.0, 0.0, 0.1973], ["Si", 0.1667, 0.3333, 0.1973], ["Si", 0.3333, 0.6667, 0.1973], ["Si", 0.3333, 0.1667, 0.1973], ["Si", 0.5, 0.5, 0.1973], ["Si", 0.6667, 0.8333, 0.1973], ["Si", 0.5, 1.0, 0.1973], ["Si", 0.6667, 0.3333, 0.1973], ["Si", 0.8333, 0.6667, 0.1973], ["Si", 0.8333, 0.1667, 0.1973], ["C", 0.1667, 0.6667, 0.2096], ["C", 0.3333, 0.0, 0.2096], ["C", 0.1667, 0.1667, 0.2096], ["C", 0.3333, 0.5, 0.2096], ["C", 0.5, 0.8333, 0.2096], ["C", 0.5, 0.3333, 0.2096], ["C", 0.6667, 0.6667, 0.2096], ["C", 0.8333, 0.0, 0.2096], ["C", 0.6667, 0.1667, 0.2096], ["C", 0.8333, 0.5, 0.2096], ["C", 0.0, 0.8333, 0.2096], ["C", 0.0, 0.3333, 0.2096], ["H", 0.1667, 0.6667, 0.2306], ["H", 0.3333, 0.0, 0.2306], ["H", 0.1667, 0.1667, 0.2306], ["H", 0.3333, 0.5, 0.2306], ["H", 0.5, 0.8333, 0.2306], ["H", 0.5, 0.3333, 0.2306], ["H", 0.6667, 0.6667, 0.2306], ["H", 0.8333, 0.0, 0.2306], ["H", 0.6667, 0.1667, 0.2306], ["H", 0.8333, 0.5, 0.2306], ["H", 0.0, 0.8333, 0.2306], ["H", 0.0, 0.3333, 0.2306], ["O", 0.3274, 0.6572, 0.5708], ["La", 0.1944, 0.4485, 0.8818], ["O", 0.825, 0.1594, 0.5703], ["Ca", 0.5024, 0.1909, 0.5933], ["O", 0.3542, 0.8361, 0.8001], ["Ca", 0.1515, 0.6708, 0.594], ["O", 0.3767, 0.2335, 0.8116], ["O", 0.2504, 0.8477, 0.6263], ["O", 0.8261, 0.1646, 0.9657], ["O", 0.3326, 0.6356, 0.9134], ["O", 0.7019, 0.1209, 0.7376], ["O", 0.953, 0.9007, 0.6283], ["La", 0.2545, 0.9725, 0.816], ["O", 0.0861, 0.9359, 0.8523], ["O", 0.1493, 0.8257, 0.568], ["O", 0.6598, 0.2737, 0.9095], ["La", 0.443, 0.4671, 0.833], ["Ca", 0.518, 0.8322, 0.5912], ["O", 0.6327, 0.1349, 0.8024], ["O", 0.5055, 0.4989, 0.5691], ["O", 0.3331, 0.6716, 0.9692], ["La", 0.4819, 0.9971, 0.6461], ["O", 0.3391, 0.4925, 0.7921], ["O", 0.1531, 0.0792, 0.6907], ["O", 0.6668, 0.5684, 0.8094], ["La", 0.2673, 0.258, 0.774], ["O", 0.4157, 0.3622, 0.8765], ["O", 0.628, 0.9049, 0.6305], ["Ca", 0.3425, 0.7995, 0.8812], ["O", 0.3038, 0.9501, 0.9133], ["O", 0.022, 0.7194, 0.8062], ["O", 0.4882, 0.4255, 0.744], ["O", 0.682, 0.3616, 0.5699], ["La", 0.5848, 0.2609, 0.7316], ["Ca", 0.638, 0.4149, 0.6524], ["La", 0.7712, 0.6212, 0.7119], ["O", 0.3311, 0.1647, 0.9666], ["O", 0.1896, 0.3483, 0.9656], ["La", 0.7406, 0.6113, 0.5908], ["O", 0.3254, 0.117, 0.7395], ["Ca", 0.8721, 0.0205, 0.5989], ["La", 0.8881, 0.9308, 0.8806], ["O", 0.8158, 0.0527, 0.8491], ["O", 0.6386, 0.7745, 0.9687], ["O", 0.83, 0.7601, 0.7582], ["La", 0.7366, 0.3732, 0.8094], ["La", 0.2908, 0.1019, 0.8789], ["O", 0.824, 0.4572, 0.7406], ["Ca", 0.6587, 0.4462, 0.8843], ["La", 0.5712, 0.9286, 0.8307], ["Ca", 0.7928, 0.2143, 0.8822], ["O", 0.809, 0.6298, 0.6685], ["O", 0.6611, 0.3402, 0.9673], ["La", 0.1988, 0.5887, 0.8156], ["La", 0.9789, 0.9844, 0.7275], ["O", 0.4963, 0.7797, 0.7418], ["O", 0.7744, 0.8526, 0.6983], ["Ca", 0.9228, 0.3019, 0.751], ["O", 0.9684, 0.3887, 0.7931], ["O", 0.6647, 0.8614, 0.795], ["O", 0.1532, 0.8283, 0.9685], ["O", 0.1551, 0.3273, 0.568], ["Ca", 0.6118, 0.9251, 0.7106], ["O", 0.9895, 0.0026, 0.9666], ["O", 0.6912, 0.8222, 0.5701], ["O", 0.7863, 0.0285, 0.9092], ["O", 0.3088, 0.1892, 0.6233], ["O", 0.0381, 0.2486, 0.6218], ["Ca", 0.1627, 0.9839, 0.5971], ["O", 0.0973, 0.2345, 0.737], ["Ca", 0.7343, 0.788, 0.6531], ["La", 0.305, 0.3705, 0.6001], ["O", 0.5577, 0.3616, 0.6935], ["Ca", 0.4925, 0.1529, 0.9401], ["Ca", 0.984, 0.6662, 0.7612], ["O", 0.7825, 0.401, 0.8524], ["Ca", 0.1512, 0.9865, 0.9415], ["O", 0.0305, 0.7852, 0.7209], ["Ca", 0.3154, 0.2916, 0.7114], ["Ca", 0.9645, 0.6641, 0.8538], ["Ca", 0.0028, 0.1784, 0.9356], ["Ca", 0.1979, 0.6979, 0.9405], ["O", 0.1435, 0.6219, 0.8624], ["O", 0.0064, 0.5188, 0.9667], ["O", 0.424, 0.6824, 0.8464], ["Ca", 0.6519, 0.9473, 0.9436], ["O", 0.0009, 0.9875, 0.569], ["La", 0.5501, 0.6412, 0.767], ["O", 0.4557, 0.9735, 0.6883], ["O", 0.9931, 0.4928, 0.5684], ["O", 0.1644, 0.371, 0.8391], ["La", 0.8754, 0.3316, 0.6042], ["Ca", 0.2537, 0.949, 0.7082], ["Ca", 0.3932, 0.5436, 0.9464], ["O", 0.8096, 0.6877, 0.8807], ["O", 0.9171, 0.5706, 0.6153], ["Ca", 0.014, 0.7393, 0.6463], ["O", 0.9924, 0.3473, 0.9084], ["O", 0.0508, 0.0604, 0.792], ["Ca", 0.8401, 0.3583, 0.9401], ["O", 0.5056, 0.9975, 0.9674], ["O", 0.5971, 0.5596, 0.6233], ["O", 0.3956, 0.9852, 0.853], ["O", 0.6494, 0.2353, 0.6282], ["Ca", 0.1066, 0.1183, 0.6497], ["La", 0.8618, 0.8264, 0.8036], ["Ca", 0.9736, 0.2005, 0.8177], ["O", 0.1026, 0.0866, 0.9062], ["O", 0.3239, 0.1736, 0.5691], ["O", 0.4955, 0.0051, 0.5707], ["Ca", 0.5512, 0.9602, 0.7706]]}, "definitions": "The barrier for holes is the channel's valence edge less the insulator's, and that for electrons is the insulator's conduction edge less the channel's. By our own rule, the glass's valence edge passes over one filled level for every 20 anions, which in oxides usually puts it 0.2 to 0.7 eV under the highest, and with nitrogen can put it further. Its conduction edge passes over up to as many empty levels that are spread over fewer than ten atoms.", "run_times": ["r²SCAN and HSE06 on the channel's crystal (8 atoms): 8 s on 16 vCPUs (Intel Xeon).", "melt, quench and vibrations of the glass with PET-MAD, 6 runs (99 atoms): 1,885 to 1,964 s each on 4 vCPUs (AMD EPYC).", "r²SCAN relaxation of the glass in the DFT code, 6 runs (99 atoms): 185 to 927 s each on 16 vCPUs (AMD EPYC, Intel Xeon).", "levels of the glass in the DFT code, once with HSE06 and twice with dielectric-dependent PBE0, 6 runs (99 atoms): 221 to 698 s each on 16 vCPUs (AMD EPYC).", "melt and quench of the insulator on the channel with PET-MAD, 10 runs (279 atoms): 1,130 to 1,645 s each on 16 vCPUs (AMD EPYC, Intel Xeon).", "r²SCAN relaxation of the stack in the DFT code, 10 runs (375 atoms): 328 to 1,493 s each on 16 vCPUs (Intel Xeon)."]}